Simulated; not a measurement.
{"formula": "LiMnFeF6", "space_group": "P321", "property": "electronic permittivity and Born charges", "method": {"name": "HSE06 perturbation theory, with the ions held, on the structure from r²SCAN+U (U = 1.7 eV on Mn and 2.5 eV on Fe), in its magnetic order", "program": "dft", "known_error": "In our tests of HSE06 on 15 magnetic insulators, beside four in which it gave no value or didn't finish, the electronic permittivity was typically 6% from the measured one, and no crystal's mean error was much over 10%, except in two compounds of Eu, whose values were 20 and 51% too high."}, "notes": ["The indices and the reflectance, at normal incidence, hold well below the gap and above the vibrations, and the polarisability is by Clausius and Mossotti's relation. A single permittivity is a mean over directions, and the single index and the reflectance follow from the mean electronic permittivity. The principal indices are listed lowest first, and the birefringence is their spread.", "Tensors have x along a and y in the plane of a and b, and a Born tensor is that of the atom at its site's listed position, with a row for each direction of the field. An element's sites are numbered in the structure's order.", "The structure's stability wasn't tested in HSE06.", "The remaining notes are on the crystal's structure and ground state.", "In our tests on five chlorides and bromides, the gap in r²SCAN with a U was up to 1.5 eV too narrow. We have tested no fluoride, whose gap may be several eV too narrow.", "r²SCAN+U can choose the wrong magnetic order, or give one to a crystal that really has none."], "caution": "The crystal's structure or ground state is in some doubt; see the notes after the results.", "structure": {"cell": {"a": 8.715, "c": 4.721}, "sites": [["Li", "3e", 0.2959, 0, 0], ["Mn", "3f", 0.6367, 0, 0.5], ["Fe", "1b", 0, 0, 0.5], ["Fe", "2d", "1/3", "2/3", 0.9997], ["F", "6g", 0.0993, 0.8849, 0.7271], ["F", "6g", 0.1213, 0.5415, 0.7697], ["F", "6g", 0.2213, 0.7689, 0.2265]], "relaxed_in": "r²SCAN+U (U = 1.7 eV on Mn and 2.5 eV on Fe)", "starting_structure": "a calculated one from the Materials Project"}, "values": {"electronic_permittivity": 2.45, "refractive_index": 1.57, "principal_refractive_indices": [1.558, 1.569, 1.569], "birefringence": 0.011, "reflectance_below_the_gap": 0.049, "electronic_polarisability_Å3_per_formula_unit": 8.05, "electronic_permittivity_tensor": [[2.46, 0, 0], [0, 2.46, 0], [0, 0, 2.43]], "born_charges_e": [{"site": "Li", "mean": 1.14, "tensor": [[1.17, 0, 0], [0, 1.17, 0.01], [0, 0.11, 1.08]]}, {"site": "Mn", "mean": 2.38, "tensor": [[2.41, 0, 0], [0, 2.39, 0.02], [0, 0.16, 2.35]]}, {"site": "Fe1", "mean": 3.28, "tensor": [[3.48, 0, 0], [0, 3.48, 0], [0, 0, 2.88]]}, {"site": "Fe2", "mean": 3.44, "tensor": [[3.44, 0.01, 0], [-0.01, 3.44, 0], [0, 0, 3.43]]}, {"site": "F1", "mean": -1.14, "tensor": [[-1.17, 0.29, -0.33], [0.33, -1.23, 0.02], [-0.32, 0, -1.01]]}, {"site": "F2", "mean": -1.15, "tensor": [[-1.36, -0.21, -0.52], [-0.17, -0.95, -0.06], [-0.51, -0.09, -1.16]]}, {"site": "F3", "mean": -1.16, "tensor": [[-1.38, 0.14, 0.52], [0.11, -0.95, 0.02], [0.55, -0.03, -1.17]]}]}, "ground_state": {"method": "r²SCAN+U", "program": "dft", "energy_above_hull_meV_per_atom": 12, "magnetic_order": "ferrimagnetic"}, "notes_on_the_results": {"notes": ["The remaining notes are on the crystal's structure and ground state.", "The crystal lies 12 meV per atom above another structure of this formula, one from the Materials Project in space group P321 too but with its atoms arranged differently."]}, "run_times": {"this_property": ["HSE06 single point (27 atoms, 16 k-points, spin-polarised): 65 s on 16 vCPUs (Intel Xeon).", "HSE06 DFPT permittivity and Born charges with their ground state (27 atoms, 16 k-points, further k-points of its own for the field's response, spin-polarised): 6.8 min on 32 vCPUs (Intel Xeon).", "Together these used 3.9 vCPU-hours."]}}